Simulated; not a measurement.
{"fragment": "CH3CHCH", "formula": "C3H5", "face": "Mo₃Si(110)", "about": "Part of a network of reactions for the thermal atomic layer deposition of Mo3Si on itself. The slab was cut from the crystal at rev-vdW-DF2's lattice (a = 4.891 Å), and is 6.7 Å thick, with its lowest 44% of atoms held and Si outermost. In rev-vdW-DF2 it had the lowest surface energy of 15 endings of 5 low-index faces that aren't polar, each in its smallest cell, at chemical potentials midway between those of the film's equilibria with its two neighbouring solids. In rev-vdW-DF2's tests of this slab with Cl, CO and an adatom, a finer k-mesh than the energies' moved an energy of adsorption by up to 0.008 eV (0.5%), a wider cell (where the site was the same) by 0.005 eV (0.3%), and more held layers by 0.05 eV (3.1%), where the percentages are of those energies' mean size.", "method": "Plane-wave PAW DFT. rev-vdW-DF2 made the structures and vibrations, from starts that learned potentials proposed, and r²SCAN+rVV10, optB88-vdW and RPBE are single points on those structures. optB88-vdW is close kin to rev-vdW-DF2, so their agreement shows little, and RPBE has no dispersion, so it binds large fragments too weakly. A star marks what is adsorbed. Each fragment is alone in its cell on a clean face, where a film that grows is crowded and rough. Energies are electronic, with no zero-point energy unless they say so. The slab is Mo48Si24, with its lowest 32 atoms held, in a cell of 1.35 nm² by 25 Å, with a dipole correction. Its k-mesh is 2×2 shifted for structures and 3×3 shifted for energies, which are extrapolated from a Gaussian smearing of 0.2 eV. Each energy had a search for lower electronic states. rev-vdW-DF2's also tested for a magnet, and the other methods have spin only where it found one. Free molecules and solids were relaxed in rev-vdW-DF2 too, in cells and meshes of their own, and each method has one cutoff for them and the slab. Atoms count as bonded within 1.22 times the sum of their covalent radii plus 0.1 Å, and hollows of different stacking aren't told apart. Wavenumbers are with the slab held still, so by the reduced mass the stretch of a bond to one of its atoms is too low, by up to about half where that atom is much the lighter.", "search": "The learned potential PET-MAD relaxed 112 starts, which were made by docking it at random sites. It then tried 64 changes to the lowest. Another learned potential relaxed 144 more starts. DFT relaxed 5 of the proposed structures.", "known_errors": ["Against 9 binding energies of H, O and small molecules on Ru, Rh and Ir, derived from measurements, the mean absolute error was 0.33 eV (29% of the mean size) in rev-vdW-DF2, 0.49 (43%) in r²SCAN+rVV10, 0.33 (29%) in optB88-vdW and 0.29 (25%) in RPBE. In rev-vdW-DF2, all of them were too strong. RPBE's error is mostly that of NH₃ and two alkanes, which it binds too weakly or not at all. In rev-vdW-DF2, 7 differences between them of over 0.2 eV (0.61 on average) were 25% off, and 100% had the right sign. So rev-vdW-DF2 missed our pass mark (0.2 eV and 25%, with differences under 50% off and 85% right in sign). Trends between faces are barely tested. No measured case had a halogen, a precursor or a large ligand, or was on Mo or a compound.", "A random 75 early fragments were searched again, about three times as hard and from another seed. In rev-vdW-DF2 that found a state over 0.1 eV lower (3% of a mean formation energy) in 6 of them, by at most 0.8 eV. The larger ones among them had had about 50 to 65 starts on PET-MAD, where later ones have 112."], "formation_energy_eV": {"reaction": "3 CH4(g) → CH3CHCH* + 3.5 H2(g)", "rev-vdW-DF2": 2.24, "r²SCAN+rVV10": 2.56, "optB88-vdW": 2.23, "RPBE": 3.22, "range": "0.99 eV, 39% of their mean size (0.33 eV without RPBE)", "signs": "agree"}, "in_rev-vdW-DF2": {"bonded": "C to 1 Mo and 1 Si; C to 1 Mo", "bonds_to_the_slab_Å": {"C1–Si(s)": [1.87], "C1–Mo(s)": [2.43], "C3–Mo(s)": [2.49]}, "own_bonds_Å": {"C1–H2": 1.1, "C1–C3": 1.39, "C3–H4": 1.1, "C3–C5": 1.5, "C5–H6": 1.1, "C5–H7": 1.1, "C5–H8": 1.1}, "bader_charge_e": -0.84, "bader_charges_e": {"C1": -0.84, "H2": 0.03, "C3": -0.13, "H4": 0.04, "C5": 0.03, "H6": 0.01, "H7": 0.01, "H8": 0.0}, "work_function_eV": {"clean": 4.7, "with_it": 4.44}, "d_band_centre_of_the_bonded_atoms_when_clean_eV": -0.28, "largest_move_of_a_slab_atom_Å": 0.14, "wavenumbers_cm-1": "59 124 179 222 265 286 369 641 747 873 926 1003 1039 1187 1231 1354 1415 1428 1451 2921 2979 2981 3006 3019", "poses_and_their_eV_above_it_on_the_structures_mesh": [["C to 1 Mo and 1 Si; C to 1 Mo", 0.0], ["C to 1 Mo and 1 Si; C to 1 Mo", 0.07]], "structure_Å": "C1 0.00 0.00 1.48; H2 -0.78 -0.59 1.99; C3 1.31 -0.26 1.86; H4 2.08 0.47 1.57; C5 1.65 -1.18 3.00; H6 1.01 -2.07 2.99; H7 1.48 -0.66 3.96; H8 2.70 -1.50 2.98; Mo(s) 1.01 -0.96 -0.51; Si(s) -0.61 1.06 0.07"}, "run_times": ["a search for a fragment's poses with the learned potential PET-MAD (80 atoms): 342 s on 16 vCPUs (AMD EPYC).", "relaxations with a learned potential, and not DFT (80 atoms): 17 s on one shared H100.", "rev-vdW-DF2 relaxation of a slab, 6 runs (72 to 80 atoms): 31 to 240 s each on 16 vCPUs (AMD EPYC, Intel Xeon).", "rev-vdW-DF2 single point on a slab, with a search for lower electronic states, 3 runs (72 to 80 atoms): 15 to 252 s each on 16 vCPUs (AMD EPYC).", "r²SCAN+rVV10 single point on a slab, with a search for lower electronic states, 2 runs (72 to 80 atoms): 108 to 183 s each on 16 vCPUs (AMD EPYC, Intel Xeon).", "optB88-vdW single point on a slab, with a search for lower electronic states, 2 runs (72 to 80 atoms): 43 to 54 s each on 16 vCPUs (AMD EPYC).", "RPBE single point on a slab, with a search for lower electronic states, 2 runs (72 to 80 atoms): 35 to 57 s each on 16 vCPUs (AMD EPYC, Intel Xeon).", "rev-vdW-DF2 force constants of an adsorbate by finite differences in the DFT code, 2 runs (80 atoms): 298 to 1,126 s each on 16 vCPUs (AMD EPYC, Intel Xeon)."]}